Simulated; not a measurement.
{"formula": "Ag4Sb3Se8", "space_group": "R-3m", "property": "orbital make-up of the electronic states", "method": {"name": "r²SCAN+rVV10, with Löwdin's projections of the states", "program": "our DFT code", "known_error": "In our tests on 61 crystals, our DFT code and VASP agreed within 0.05 eV on a centre and 1 point on a share nine times in ten, but another choice of orbitals often changes a share by 10 to 60% of itself, and typically moves a centre by 0.1 eV, or by 0.3 for an early metal's d and 0.7 for a metal's p."}, "notes": ["Our DFT code projects the states on free atoms' orbitals, made orthogonal by Löwdin's method, and our own script averages over energy, so counts and shares are approximate.", "A shell's centre is the mean energy of the middle 80% of its filled states, over all its element's atoms, and its marks are the means around their 10% and 90% points. Its count includes its share of the bonds, so a formally empty shell has one too.", "Energies are from the Fermi level, and states are counted down to −12 eV, or −17 for Sb 5s, Sb 5p and Se 4p. A shell may have gaps between its marks, so its centre is a mean and needn't be a level. Weight in a distant band can pull a mark far out, and the centre too.", "Densities of states are of both spins, and are converged to about 5%, except beside narrow peaks and in dips. Those at the Fermi level are averaged over about 0.1 eV, so beside a steep edge they take in its tail.", "The rest of the states lies in shells that aren't named, such as most elements' outer s, or in no orbital, as between the atoms. Most metals' empty p shells aren't projected on, so their neighbours' counts and shares take in part of that weight.", "These states are calculated without spin–orbit coupling, which would split Sb 5p and Se 4p."], "values": {"filled_shells": {"Ag 4d": {"electrons_per_atom": 9.8, "centre_eV": -4.07, "lower_mark_eV": -5.2, "upper_mark_eV": -2.5}, "Sb 5s": {"electrons_per_atom": 1.8, "centre_eV": -8.84, "lower_mark_eV": -13.4, "upper_mark_eV": -1.3}, "Sb 5p": {"electrons_per_atom": 2.5, "centre_eV": null, "lower_mark_eV": null, "upper_mark_eV": -2.3}, "Se 4p": {"electrons_per_atom": 4.6, "centre_eV": -2.98, "lower_mark_eV": -5.9, "upper_mark_eV": -0.7}}, "states_at_the_fermi_level_per_eV_per_atom": 0.61, "mean_states_per_eV_per_atom_in_ranges_from_the_fermi_level": {"−1.5 to 0 eV": 0.54, "−0.3 to 0 eV": 0.62, "0 to 0.3 eV": 0.62, "0 to 1.5 eV": 0.14}, "shares_at_the_fermi_level_percent": {"Se 4p": 71, "Sb 5s": 13, "Ag 4d": 11, "Sb 5p": 1, "the rest": 4}, "states_at_the_fermi_level_per_eV_per_atom_of_its_element": {"Ag 4d": 0.24, "Sb 5s": 0.4, "Sb 5p": 0.041, "Se 4p": 0.81}}, "structure": {"cell": {"a": 7.935, "c": 20.688}, "sites": [["Ag", "3a", 0, 0, 0], ["Ag", "3b", 0, 0, 0.5], ["Ag", "6c", 0, 0, 0.3671], ["Sb", "9d", 0.5, 0, 0.5], ["Se", "6c", 0, 0, 0.245], ["Se", "18h", 0.1581, 0.8419, 0.0842]], "relaxed_in": "r²SCAN+rVV10", "starting_structure": "a calculated one from the Alexandria database"}, "ground_state": {"method": "r²SCAN+rVV10", "program": "our DFT code", "energy_above_hull_meV_per_atom": 74, "magnetic_order": "none"}, "notes_on_the_results": {"notes": ["Part of Sb 5p lies far down, among the s bands, which pull its lower mark down to −12.4 eV, and can pull its centre too, which comes out at −4.89 eV, so neither is given as a value.", "Within 1.5 eV of the Fermi level the density of states, per eV and atom and averaged over about 0.1 eV, is highest (0.85) at the lower end of that range. Unaveraged, it is under 0.002, as in a gap or a very light band, from about +0.43 to +1.23 eV."]}, "run_times": {"this_property": ["Our DFT code, r²SCAN+rVV10 single point with density of states (15 atoms, 6×6×6 k-mesh, 10×10×10 k-mesh for the density of states): 64 s on 16 vCPUs (Intel Xeon)."]}}